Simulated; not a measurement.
{"formula": "ScVSbO6", "space_group": "C2/c", "property": "Mössbauer parameters", "of": {"nucleus": "121Sb"}, "method": {"name": "r²SCAN", "program": "dft", "known_error": "In our tests its isomer shifts missed 16 measured ones by 0.5 mm/s on average, and its quadrupole couplings missed 83 measured ones of various elements, three of them Sb's, by 10% in the median."}, "notes": ["The parameters are for atoms at rest. Velocities are for the γ ray of 37.13 keV. They are calculated without the U, on the structure and in the magnetic order that r²SCAN+U gave. The coupling is eQVzz, for the ground level's tabulated quadrupole moment Q of −543 mb (Stone, IAEA, INDC(NDS)-0833, 2021).", "The hyperfine field rests on the calculated magnetic order, leaves out its orbital and dipolar parts, and isn't given as a value. At Sb in Pd₂MnSb it was 15% too large (Phys. Rev. C 13, OSTI 7362589).", "The isomer shift is against InSb, from the density at the nucleus by a straight line that is fitted to the measured shifts of 16 sites. In our tests that line put InSb itself at +0.47 mm/s, and not at zero. How well it ranks similar crystals hasn't been tested.", "Spin–orbit coupling is left out, which can move the gradients at and beside Sb. In our tests it moved some heavy elements' by next to nothing, and Bi's in Bi₂Se₃ by over half.", "The gradients are those of the magnetic state, whose order, uneven filling of the orbitals or slight distortion can give a site a gradient or an asymmetry that the structure's symmetry forbids.", "The remaining notes are on the crystal's structure and ground state.", "r²SCAN+U can choose the wrong magnetic order, or give one to a crystal that really has none.", "A U can give moments to a compound with one d electron that really has none, as it does the metal SrVO₃, and VO₂, whose ions really pair.", "With a U, an order of the d orbitals can distort a crystal far more than it really does."], "caution": "The crystal's structure or ground state is in some doubt; see the notes after the results.", "values": {"sites": {"Sb": {"isomer_shift_mm_per_s": 7.79, "quadrupole_coupling_mm_per_s": 3.23, "Vzz_1e21_V_per_m2": -7.38, "asymmetry": 0.66, "Vzz_axis": "towards a neighbouring O", "contact_hyperfine_field_T": null}}}, "structure": {"cell": {"a": 5.007, "b": 8.902, "c": 9.111, "beta": 90.72}, "sites": [["Sc", "4a", 0, 0, 0], ["V", "4e", 0, 0.3375, 0.25], ["Sb", "4e", 0, 0.664, 0.25], ["O", "8f", 0.1491, 0.4955, 0.1336], ["O", "8f", 0.1692, 0.1719, 0.1328], ["O", "8f", 0.184, 0.1754, 0.6352]], "relaxed_in": "r²SCAN+U (U = 1 eV on V)", "starting_structure": "a calculated one from the Alexandria database"}, "ground_state": {"method": "r²SCAN+U", "program": "dft", "energy_above_hull_meV_per_atom": 71, "magnetic_order": "ferromagnetic", "kind_of_order_is_decided_in_this_method": false}, "notes_on_the_results": {"notes": ["At Sb the calculation gives a contact hyperfine field of +39.4 T, counted as positive along the crystal's net spin moment.", "By Löwdin's projections, Sb's valence shell holds 0.99 s and 1.77 p electrons, of which the p orbital along the axis of Vzz holds 0.59 electrons, and the two across it 0.59 each on average. These counts move charge from anions to cations, so they compare only between sites with like neighbours, and to about 0.03 electron. In our tests an imbalance of under 0.2 electron followed the gradient poorly. In a few test crystals an s electron was worth about −19 mm/s of shift, and a p electron +1.", "The remaining notes are on the crystal's structure and ground state.", "The crystal's relaxation began in space group P-31c with 18 atoms in the primitive cell, and didn't keep that symmetry.", "The magnetic order is undecided, since the lowest states are too close to rank with confidence.", "The gap depends on the order: in r²SCAN+U and on the same k-points, another state, with opposed spins and no net moment, has a gap that is 0.16 eV wider.", "The electrons with a U may settle in several states, and this is the lowest that a search found in this cell."]}, "run_times": {"this_property": ["r²SCAN single point (18 atoms, 48 k-points, spin-polarised): 30 s on 4 vCPUs (AMD EPYC).", "r²SCAN single point, 2 runs (18 atoms, 180 k-points, spin-polarised): 26 to 27 s each on 16 vCPUs (AMD EPYC).", "r²SCAN single point with electric field gradients (18 atoms, 180 k-points, spin-polarised): 23 s on 16 vCPUs (AMD EPYC).", "Together these used 22 vCPU-minutes."]}}